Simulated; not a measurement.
{"formula": "RbTlMoS4", "space_group": "Cmcm", "property": "orbital make-up of the electronic states", "method": {"name": "r²SCAN+rVV10, with Löwdin's projections of the states", "program": "our DFT code", "known_error": "In our tests on 61 crystals, our DFT code and VASP agreed within 0.05 eV on a centre and 1 point on a share nine times in ten, but another choice of orbitals often changes a share by 10 to 60% of itself, and typically moves a centre by 0.1 eV, or by 0.3 for an early metal's d and 0.7 for a metal's p."}, "notes": ["Our DFT code projects the states on free atoms' orbitals, made orthogonal by Löwdin's method, and our own script averages over energy, so counts and shares are approximate.", "A shell's centre is the mean energy of the middle 80% of its filled states, over all its element's atoms, and its marks are the means around their 10% and 90% points. Its count includes its share of the bonds, so a formally empty shell has one too.", "Energies are from the valence-band top, and states are counted down to −17 eV. A shell may have gaps between its marks, so its centre is a mean and needn't be a level. Weight in a distant band can pull a mark far out, and the centre too.", "The shares of the highest filled and the lowest empty state are means over any states that are degenerate with them. Those within 0.3 eV can differ, since a flatter band nearby can outweigh that state.", "The rest of the states lies in shells that aren't named, such as most elements' outer s, or in no orbital, as between the atoms. Most metals' empty p shells aren't projected on, so their neighbours' counts and shares take in part of that weight.", "These states are calculated without spin–orbit coupling, which would split Rb 4p and Tl 6p.", "The remaining notes are on the crystal's structure and ground state.", "Without spin–orbit coupling, a narrow gap in r²SCAN+rVV10 of a compound of Sb, Te, Hg or Tl can be too wide as well as too narrow."], "structure": {"cell": {"a": 7.069, "b": 11.903, "c": 10.226}, "sites": [["Rb", "4c", 0, 0.2929, 0.25], ["Tl", "4a", 0, 0, 0], ["Mo", "4c", 0, 0.639, 0.25], ["S", "8f", 0, 0.2551, 0.5763], ["S", "8g", 0.2526, 0.5314, 0.25]], "relaxed_in": "r²SCAN+rVV10", "starting_structure": "a calculated one from the Alexandria database"}, "values": {"filled_shells": {"Rb 4p": {"electrons_per_atom": 6.0, "centre_eV": -10.45, "lower_mark_eV": -10.6, "upper_mark_eV": -10.4}, "Tl 6s": {"electrons_per_atom": 1.9, "centre_eV": -4.26, "lower_mark_eV": -5.5, "upper_mark_eV": -0.8}, "Tl 6p": {"electrons_per_atom": 0.9, "centre_eV": null, "lower_mark_eV": null, "upper_mark_eV": -1.3}, "Mo 4d": {"electrons_per_atom": 4.9, "centre_eV": null, "lower_mark_eV": null, "upper_mark_eV": -2.6}, "S 3p": {"electrons_per_atom": 4.5, "centre_eV": -2.32, "lower_mark_eV": -4.0, "upper_mark_eV": -0.8}}, "shares_within_0.3_eV_of_the_valence_band_top_percent": {"S 3p": 74, "Tl 6s": 17, "Mo 4d": 6, "the rest": 3}, "shares_within_0.3_eV_of_the_conduction_band_bottom_percent": {"Mo 4d": 52, "S 3p": 28, "Tl 6p": 14, "the rest": 5}, "shares_of_the_highest_filled_state_percent": {"S 3p": 76, "Tl 6s": 17, "Mo 4d": 4, "the rest": 2}, "shares_of_the_lowest_empty_state_percent": {"Mo 4d": 56, "S 3p": 21, "Tl 6p": 20, "the rest": 3}}, "ground_state": {"method": "r²SCAN+rVV10", "program": "our DFT code", "energy_above_hull_meV_per_atom": 84, "magnetic_order": "none"}, "notes_on_the_results": {"notes": ["Part of Tl 6p lies far down, among the s bands, which pull its lower mark down to −12.4 eV, and can pull its centre too, which comes out at −4.95 eV, so neither is given as a value.", "Part of Mo 4d lies far down, among the s bands, which pull its lower mark down to −8.2 eV, and can pull its centre too, which comes out at −3.52 eV, so neither is given as a value.", "The highest energy at which Rb 4p holds most of the states is −10.32 eV, and the next band begins 4.75 eV above that."]}, "run_times": {"this_property": ["Our DFT code, r²SCAN+rVV10 single point with density of states (14 atoms, 75 k-points, 486-point k-mesh for the density of states): 49 s on 16 vCPUs (Intel Xeon)."]}}